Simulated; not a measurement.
{"formula": "Ag3Zn2F7", "space_group": "I4/mmm", "property": "refractive index and optical absorption", "method": {"name": "r²SCAN by independent particles, moved to HSE06's gap, without excitons, local fields, phonons or spin–orbit coupling", "program": "dft", "known_error": "In our tests on 54 crystals with direct gaps over 1.2 eV, it missed the refractive index measured below the gap by 3% on average, while Abbe numbers were about a quarter too high, and absorption near the edge was often only half the measured."}, "notes": ["The onsets share the error of HSE06's gap. In our tests on 80 compounds of Cu or Ag, HSE06 missed the measured gap by 0.35 eV on average, and was usually too narrow.", "The remaining notes are on the crystal's structure and ground state.", "r²SCAN puts Cu's and Ag's filled d levels too high, so such a compound's gap is typically 1 to 2 eV too narrow, and can close."], "caution": "Some of these results are doubtful; see the notes after them.", "values": {"refractive_index_at_long_wavelengths": 1.65, "electronic_permittivity": 2.74, "refractive_index_at_589_nm": 1.68, "refractive_index_at_589_nm_by_polarisation": {"across c": 1.67, "along c": 1.68}, "birefringence_at_long_wavelengths": 0.002, "birefringence_at_589_nm": 0.003, "abbe_number": 44, "onset_of_direct_absorption_at_1_per_μm_eV": 4.04, "onset_above_band_gap_eV": 0.82, "onset_of_direct_absorption_at_10_per_μm_eV": 5.91, "direct_absorption_at_589_nm_per_μm": 0, "efficiency_of_an_ideal_solar_cell_0.5_μm_thick_by_direct_absorption_percent": 0.2}, "structure": {"cell": {"a": 3.99, "c": 19.925}, "sites": [["Ag", "2a", 0, 0, 0], ["Ag", "4e", 0, 0, 0.1856], ["Zn", "4e", 0, 0, 0.3991], ["F", "2b", 0, 0, 0.5], ["F", "4e", 0, 0, 0.2995], ["F", "8g", 0, 0.5, 0.0972]], "relaxed_in": "r²SCAN", "starting_structure": "a calculated one from the Alexandria database"}, "ground_state": {"method": "r²SCAN", "program": "dft", "energy_above_hull_meV_per_atom": 37, "magnetic_order": "none"}, "notes_on_the_results": {"notes": ["Every transition is moved up by 1.55 eV, which makes the least direct gap 3.64 eV, as in HSE06. The band gap in HSE06 is 3.22 eV, and without phonons nothing is absorbed between the two.", "The transition across r²SCAN's least direct gap, at Γ, is forbidden or nearly so: its Kane energy 2|p|²/m is under 0.01 eV. The first transition at that point whose mean Kane energy is 1 eV or more lies 2.18 eV higher.", "Direct absorption that is under 1 per μm, but can still matter in a thick piece, begins at the least direct gap of 3.64 eV.", "Some polarisation reaches 1 per μm at 3.92 eV, and at 4.11 eV all of them do, a spread of 0.19 eV. By axis, it is first reached at 4.11 eV across c and 3.92 eV along c.", "Up to 11 eV, the mean ε₂, smoothed by 0.1 eV, has a peak of 1.4 at 7.1 eV.", "Spin–orbit coupling, which is left out, narrows the band gap by 0.07 eV, and may move the onsets by as much."]}, "run_times": {"this_property": ["HSE06 single point with band energies (12 atoms, 64 k-points, bands at 2 k-points): 15 s on 16 vCPUs (AMD EPYC).", "r²SCAN single point with independent-particle optics (12 atoms, 100 k-points, 50-point k-mesh for the optics, 101 bands, k·p interpolation between the k-points): 37 s on 4 vCPUs (AMD EPYC).", "r²SCAN single point with independent-particle optics (12 atoms, 100 k-points, 1 k-point for the optics, 18 empty bands): 12 s on 4 vCPUs (AMD EPYC).", "Together these used 7.3 vCPU-minutes."]}}